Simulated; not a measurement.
{"series": "dissociative adsorption, as the site changes (reaction: Si₂H₆(g) → SiH₃* + SiH₃*; crystal: Si; face: (001)-2×1 with rebonded SB steps; cover of the other sites: H)", "what_changes": "the site", "about": "These values are gathered from the members' own records, and the series may have further members that aren't given here. A pair of members is compared in the methods that have both. The methods disagree on it if two put it in opposite orders, each by more than any stated margin, and it's otherwise too close to tell if one is within that margin. Signs are counted likewise. A percentage is null where the mean size is within the margin. Agreement between methods doesn't show that they're right.", "quantities": [{"quantity": "the barrier from the lowest earlier minimum on the surface to the saddle, in eV", "methods_and_checks": [{"for": ["at the two atoms of the upper terrace's last dimer (bare Si and bare Si)"], "about": "Plane-wave PAW DFT on slabs in the DFT code, with no zero-point terms. A learned potential proposed the structures, r²SCAN+rVV10 converged them, and any other method is a single point on those. This sort of step missed our check against measurements. Against 3 measured activation energies of hydrides' and HCl's sticking on Si(001) and Ge(001), with zero-point terms added and the lowest of our mechanisms for each, r²SCAN+rVV10 was off by 0.33 eV on average (98% of their mean size), and too low in each. On the same structures the error was 0.26 eV (77%) in HSE06-D3(BJ), 0.21 eV (62%) in rev-vdW-DF2, 0.19 eV (57%) in RPBE. An apparent activation energy of sticking is only a rough measure of the saddle's energy from the gas. RPBE has no dispersion term, so can put a state that dispersion binds, as it does a large adsorbed molecule, far too high. The methods' agreement is therefore also counted without it. A value “on a cluster” is a hybrid's on the slab, corrected to the named method on a cluster that is cut from it, and so isn't independent of that hybrid's."}, {"for": ["at two neighbouring rebonded atoms at a step's foot (bare Si and bare Si)"], "about": "Plane-wave PAW DFT on slabs in the DFT code, with no zero-point terms. A learned potential proposed the structures, r²SCAN+rVV10 converged them, and any other method is a single point on those. This sort of step missed our check against measurements. Against 3 measured activation energies of hydrides' and HCl's sticking on Si(001) and Ge(001), with zero-point terms added and the lowest of our mechanisms for each, r²SCAN+rVV10 was off by 0.33 eV on average (98% of their mean size), and too low in each. On the same structures the error was 0.26 eV (77%) in HSE06-D3(BJ), 0.21 eV (62%) in rev-vdW-DF2, 0.19 eV (57%) in RPBE. An apparent activation energy of sticking is only a rough measure of the saddle's energy from the gas. RPBE has no dispersion term, so can put a state that dispersion binds, as it does a large adsorbed molecule, far too high. The methods' agreement is therefore also counted without it."}], "members": [{"member": "at the two atoms of the upper terrace's last dimer (bare Si and bare Si)", "r²SCAN+rVV10": 0.48, "CCSD(T) on a cluster": 0.66, "HSE06-D3(BJ)": 0.54, "rev-vdW-DF2": 0.49, "RPBE": 0.54, "ωB97M-V on a cluster": 0.68}, {"member": "at two neighbouring rebonded atoms at a step's foot (bare Si and bare Si)", "r²SCAN+rVV10": 0.27, "HSE06-D3(BJ)": 0.24, "rev-vdW-DF2": 0.11, "RPBE": 0.27}], "agreement": {"margin": 0.03, "all methods but CCSD(T) on a cluster and RPBE and ωB97M-V on a cluster": {"on_each_member's_sign": {"agree": 2, "disagree": 0}, "on_each_pair's_order": {"agree": 1, "disagree": 0}}, "all methods": {"on_each_member's_sign": {"agree": 2, "disagree": 0}, "on_each_pair's_order": {"agree": 1, "disagree": 0}}, "HSE06-D3(BJ) against r²SCAN+rVV10": {"on_each_member's_sign": {"agree": 2, "disagree": 0}, "on_each_pair's_order": {"agree": 1, "disagree": 0}, "mean_difference": 0.015, "mean_absolute_difference_as_percent_of_the_mean_size": 12.0, "mean_absolute_difference_in_changes_between_members_as_percent_of_their_mean_size": 42.9}, "rev-vdW-DF2 against r²SCAN+rVV10": {"on_each_member's_sign": {"agree": 2, "disagree": 0}, "on_each_pair's_order": {"agree": 1, "disagree": 0}, "mean_difference": -0.075, "mean_absolute_difference_as_percent_of_the_mean_size": 22.7, "mean_absolute_difference_in_changes_between_members_as_percent_of_their_mean_size": 81.0}, "RPBE against r²SCAN+rVV10": {"on_each_member's_sign": {"agree": 2, "disagree": 0}, "on_each_pair's_order": {"agree": 1, "disagree": 0}, "mean_difference": 0.03, "mean_absolute_difference_as_percent_of_the_mean_size": 8.0, "mean_absolute_difference_in_changes_between_members_as_percent_of_their_mean_size": 28.6}}}, {"quantity": "the largest rise on the whole way from the reactants to the products, any desorption included, in eV", "methods_and_checks": [{"for": ["at the two atoms of the upper terrace's last dimer (bare Si and bare Si)"], "about": "Plane-wave PAW DFT on slabs in the DFT code, with no zero-point terms. A learned potential proposed the structures, r²SCAN+rVV10 converged them, and any other method is a single point on those. This sort of step missed our check against measurements. Against 3 measured activation energies of hydrides' and HCl's sticking on Si(001) and Ge(001), with zero-point terms added and the lowest of our mechanisms for each, r²SCAN+rVV10 was off by 0.33 eV on average (98% of their mean size), and too low in each. On the same structures the error was 0.26 eV (77%) in HSE06-D3(BJ), 0.21 eV (62%) in rev-vdW-DF2, 0.19 eV (57%) in RPBE. An apparent activation energy of sticking is only a rough measure of the saddle's energy from the gas. RPBE has no dispersion term, so can put a state that dispersion binds, as it does a large adsorbed molecule, far too high. The methods' agreement is therefore also counted without it. A value “on a cluster” is a hybrid's on the slab, corrected to the named method on a cluster that is cut from it, and so isn't independent of that hybrid's."}, {"for": ["at two neighbouring rebonded atoms at a step's foot (bare Si and bare Si)"], "about": "Plane-wave PAW DFT on slabs in the DFT code, with no zero-point terms. A learned potential proposed the structures, r²SCAN+rVV10 converged them, and any other method is a single point on those. This sort of step missed our check against measurements. Against 3 measured activation energies of hydrides' and HCl's sticking on Si(001) and Ge(001), with zero-point terms added and the lowest of our mechanisms for each, r²SCAN+rVV10 was off by 0.33 eV on average (98% of their mean size), and too low in each. On the same structures the error was 0.26 eV (77%) in HSE06-D3(BJ), 0.21 eV (62%) in rev-vdW-DF2, 0.19 eV (57%) in RPBE. An apparent activation energy of sticking is only a rough measure of the saddle's energy from the gas. RPBE has no dispersion term, so can put a state that dispersion binds, as it does a large adsorbed molecule, far too high. The methods' agreement is therefore also counted without it."}], "members": [{"member": "at the two atoms of the upper terrace's last dimer (bare Si and bare Si)", "r²SCAN+rVV10": 0.48, "CCSD(T) on a cluster": 0.66, "HSE06-D3(BJ)": 0.54, "rev-vdW-DF2": 0.49, "RPBE": 0.65, "ωB97M-V on a cluster": 0.68}, {"member": "at two neighbouring rebonded atoms at a step's foot (bare Si and bare Si)", "r²SCAN+rVV10": 0.27, "HSE06-D3(BJ)": 0.24, "rev-vdW-DF2": 0.11, "RPBE": 0.48}], "agreement": {"margin": 0.03, "all methods but CCSD(T) on a cluster and RPBE and ωB97M-V on a cluster": {"on_each_member's_sign": {"agree": 2, "disagree": 0}, "on_each_pair's_order": {"agree": 1, "disagree": 0}}, "all methods": {"on_each_member's_sign": {"agree": 2, "disagree": 0}, "on_each_pair's_order": {"agree": 1, "disagree": 0}}, "HSE06-D3(BJ) against r²SCAN+rVV10": {"on_each_member's_sign": {"agree": 2, "disagree": 0}, "on_each_pair's_order": {"agree": 1, "disagree": 0}, "mean_difference": 0.015, "mean_absolute_difference_as_percent_of_the_mean_size": 12.0, "mean_absolute_difference_in_changes_between_members_as_percent_of_their_mean_size": 42.9}, "rev-vdW-DF2 against r²SCAN+rVV10": {"on_each_member's_sign": {"agree": 2, "disagree": 0}, "on_each_pair's_order": {"agree": 1, "disagree": 0}, "mean_difference": -0.075, "mean_absolute_difference_as_percent_of_the_mean_size": 22.7, "mean_absolute_difference_in_changes_between_members_as_percent_of_their_mean_size": 81.0}, "RPBE against r²SCAN+rVV10": {"on_each_member's_sign": {"agree": 2, "disagree": 0}, "on_each_pair's_order": {"agree": 1, "disagree": 0}, "mean_difference": 0.19, "mean_absolute_difference_as_percent_of_the_mean_size": 50.7, "mean_absolute_difference_in_changes_between_members_as_percent_of_their_mean_size": 19.0}}}, {"quantity": "the saddle's energy from the gas, in eV", "methods_and_checks": [{"for": ["at the two atoms of the upper terrace's last dimer (bare Si and bare Si)"], "about": "Plane-wave PAW DFT on slabs in the DFT code, with no zero-point terms. A learned potential proposed the structures, r²SCAN+rVV10 converged them, and any other method is a single point on those. This sort of step missed our check against measurements. Against 3 measured activation energies of hydrides' and HCl's sticking on Si(001) and Ge(001), with zero-point terms added and the lowest of our mechanisms for each, r²SCAN+rVV10 was off by 0.33 eV on average (98% of their mean size), and too low in each. On the same structures the error was 0.26 eV (77%) in HSE06-D3(BJ), 0.21 eV (62%) in rev-vdW-DF2, 0.19 eV (57%) in RPBE. An apparent activation energy of sticking is only a rough measure of the saddle's energy from the gas. RPBE has no dispersion term, so can put a state that dispersion binds, as it does a large adsorbed molecule, far too high. The methods' agreement is therefore also counted without it. A value “on a cluster” is a hybrid's on the slab, corrected to the named method on a cluster that is cut from it, and so isn't independent of that hybrid's."}, {"for": ["at two neighbouring rebonded atoms at a step's foot (bare Si and bare Si)"], "about": "Plane-wave PAW DFT on slabs in the DFT code, with no zero-point terms. A learned potential proposed the structures, r²SCAN+rVV10 converged them, and any other method is a single point on those. This sort of step missed our check against measurements. Against 3 measured activation energies of hydrides' and HCl's sticking on Si(001) and Ge(001), with zero-point terms added and the lowest of our mechanisms for each, r²SCAN+rVV10 was off by 0.33 eV on average (98% of their mean size), and too low in each. On the same structures the error was 0.26 eV (77%) in HSE06-D3(BJ), 0.21 eV (62%) in rev-vdW-DF2, 0.19 eV (57%) in RPBE. An apparent activation energy of sticking is only a rough measure of the saddle's energy from the gas. RPBE has no dispersion term, so can put a state that dispersion binds, as it does a large adsorbed molecule, far too high. The methods' agreement is therefore also counted without it."}], "members": [{"member": "at the two atoms of the upper terrace's last dimer (bare Si and bare Si)", "r²SCAN+rVV10": 0.14, "CCSD(T) on a cluster": 0.42, "HSE06-D3(BJ)": 0.03, "rev-vdW-DF2": 0.14, "RPBE": 0.65, "ωB97M-V on a cluster": 0.22}, {"member": "at two neighbouring rebonded atoms at a step's foot (bare Si and bare Si)", "r²SCAN+rVV10": -0.12, "HSE06-D3(BJ)": -0.35, "rev-vdW-DF2": -0.33, "RPBE": 0.48}], "agreement": {"margin": 0.03, "all methods but CCSD(T) on a cluster and RPBE and ωB97M-V on a cluster": {"on_each_member's_sign": {"agree": 1, "disagree": 0, "too_close_to_tell": 1}, "on_each_pair's_order": {"agree": 1, "disagree": 0}}, "all methods": {"on_each_member's_sign": {"agree": 0, "disagree": 1, "too_close_to_tell": 1}, "on_each_pair's_order": {"agree": 1, "disagree": 0}}, "HSE06-D3(BJ) against r²SCAN+rVV10": {"on_each_member's_sign": {"agree": 1, "disagree": 0, "too_close_to_tell": 1}, "on_each_pair's_order": {"agree": 1, "disagree": 0}, "mean_difference": -0.17, "mean_absolute_difference_as_percent_of_the_mean_size": 130.8, "mean_absolute_difference_in_changes_between_members_as_percent_of_their_mean_size": 46.2}, "rev-vdW-DF2 against r²SCAN+rVV10": {"on_each_member's_sign": {"agree": 2, "disagree": 0}, "on_each_pair's_order": {"agree": 1, "disagree": 0}, "mean_difference": -0.105, "mean_absolute_difference_as_percent_of_the_mean_size": 80.8, "mean_absolute_difference_in_changes_between_members_as_percent_of_their_mean_size": 80.8}, "RPBE against r²SCAN+rVV10": {"on_each_member's_sign": {"agree": 1, "disagree": 1}, "on_each_pair's_order": {"agree": 1, "disagree": 0}, "mean_difference": 0.555, "mean_absolute_difference_as_percent_of_the_mean_size": 426.9, "mean_absolute_difference_in_changes_between_members_as_percent_of_their_mean_size": 34.6}}}, {"quantity": "the adsorption energy, in eV", "methods_and_checks": [{"for": ["at the two atoms of the upper terrace's last dimer (bare Si and bare Si)"], "about": "Plane-wave PAW DFT on slabs in the DFT code, with no zero-point terms. A learned potential proposed the structures, r²SCAN+rVV10 converged them, and any other method is a single point on those. This sort of step missed our check against measurements. Against 3 measured activation energies of hydrides' and HCl's sticking on Si(001) and Ge(001), with zero-point terms added and the lowest of our mechanisms for each, r²SCAN+rVV10 was off by 0.33 eV on average (98% of their mean size), and too low in each. On the same structures the error was 0.26 eV (77%) in HSE06-D3(BJ), 0.21 eV (62%) in rev-vdW-DF2, 0.19 eV (57%) in RPBE. An apparent activation energy of sticking is only a rough measure of the saddle's energy from the gas. RPBE has no dispersion term, so can put a state that dispersion binds, as it does a large adsorbed molecule, far too high. The methods' agreement is therefore also counted without it. A value “on a cluster” is a hybrid's on the slab, corrected to the named method on a cluster that is cut from it, and so isn't independent of that hybrid's."}, {"for": ["at two neighbouring rebonded atoms at a step's foot (bare Si and bare Si)"], "about": "Plane-wave PAW DFT on slabs in the DFT code, with no zero-point terms. A learned potential proposed the structures, r²SCAN+rVV10 converged them, and any other method is a single point on those. This sort of step missed our check against measurements. Against 3 measured activation energies of hydrides' and HCl's sticking on Si(001) and Ge(001), with zero-point terms added and the lowest of our mechanisms for each, r²SCAN+rVV10 was off by 0.33 eV on average (98% of their mean size), and too low in each. On the same structures the error was 0.26 eV (77%) in HSE06-D3(BJ), 0.21 eV (62%) in rev-vdW-DF2, 0.19 eV (57%) in RPBE. An apparent activation energy of sticking is only a rough measure of the saddle's energy from the gas. RPBE has no dispersion term, so can put a state that dispersion binds, as it does a large adsorbed molecule, far too high. The methods' agreement is therefore also counted without it."}], "members": [{"member": "at the two atoms of the upper terrace's last dimer (bare Si and bare Si)", "r²SCAN+rVV10": -0.34, "CCSD(T) on a cluster": -0.25, "HSE06-D3(BJ)": -0.51, "rev-vdW-DF2": -0.35, "RPBE": 0.11, "ωB97M-V on a cluster": -0.46}, {"member": "at two neighbouring rebonded atoms at a step's foot (bare Si and bare Si)", "r²SCAN+rVV10": -0.39, "HSE06-D3(BJ)": -0.59, "rev-vdW-DF2": -0.44, "RPBE": 0.21}], "agreement": {"margin": 0.03, "all methods but CCSD(T) on a cluster and RPBE and ωB97M-V on a cluster": {"on_each_member's_sign": {"agree": 2, "disagree": 0}, "on_each_pair's_order": {"agree": 1, "disagree": 0}}, "all methods": {"on_each_member's_sign": {"agree": 0, "disagree": 2}, "on_each_pair's_order": {"agree": 0, "disagree": 1}}, "HSE06-D3(BJ) against r²SCAN+rVV10": {"on_each_member's_sign": {"agree": 2, "disagree": 0}, "on_each_pair's_order": {"agree": 1, "disagree": 0}, "mean_difference": -0.185, "mean_absolute_difference_as_percent_of_the_mean_size": 50.7, "mean_absolute_difference_in_changes_between_members_as_percent_of_their_mean_size": 60.0}, "rev-vdW-DF2 against r²SCAN+rVV10": {"on_each_member's_sign": {"agree": 2, "disagree": 0}, "on_each_pair's_order": {"agree": 1, "disagree": 0}, "mean_difference": -0.03, "mean_absolute_difference_as_percent_of_the_mean_size": 8.2, "mean_absolute_difference_in_changes_between_members_as_percent_of_their_mean_size": 80.0}, "RPBE against r²SCAN+rVV10": {"on_each_member's_sign": {"agree": 0, "disagree": 2}, "on_each_pair's_order": {"agree": 0, "disagree": 1}, "mean_difference": 0.525, "mean_absolute_difference_as_percent_of_the_mean_size": 143.8, "mean_absolute_difference_in_changes_between_members_as_percent_of_their_mean_size": 300.0}}}, {"quantity": "the reaction energy, in eV", "methods_and_checks": [{"for": ["at the two atoms of the upper terrace's last dimer (bare Si and bare Si)"], "about": "Plane-wave PAW DFT on slabs in the DFT code, with no zero-point terms. A learned potential proposed the structures, r²SCAN+rVV10 converged them, and any other method is a single point on those. This sort of step missed our check against measurements. Against 3 measured activation energies of hydrides' and HCl's sticking on Si(001) and Ge(001), with zero-point terms added and the lowest of our mechanisms for each, r²SCAN+rVV10 was off by 0.33 eV on average (98% of their mean size), and too low in each. On the same structures the error was 0.26 eV (77%) in HSE06-D3(BJ), 0.21 eV (62%) in rev-vdW-DF2, 0.19 eV (57%) in RPBE. An apparent activation energy of sticking is only a rough measure of the saddle's energy from the gas. RPBE has no dispersion term, so can put a state that dispersion binds, as it does a large adsorbed molecule, far too high. The methods' agreement is therefore also counted without it. A value “on a cluster” is a hybrid's on the slab, corrected to the named method on a cluster that is cut from it, and so isn't independent of that hybrid's."}, {"for": ["at two neighbouring rebonded atoms at a step's foot (bare Si and bare Si)"], "about": "Plane-wave PAW DFT on slabs in the DFT code, with no zero-point terms. A learned potential proposed the structures, r²SCAN+rVV10 converged them, and any other method is a single point on those. This sort of step missed our check against measurements. Against 3 measured activation energies of hydrides' and HCl's sticking on Si(001) and Ge(001), with zero-point terms added and the lowest of our mechanisms for each, r²SCAN+rVV10 was off by 0.33 eV on average (98% of their mean size), and too low in each. On the same structures the error was 0.26 eV (77%) in HSE06-D3(BJ), 0.21 eV (62%) in rev-vdW-DF2, 0.19 eV (57%) in RPBE. An apparent activation energy of sticking is only a rough measure of the saddle's energy from the gas. RPBE has no dispersion term, so can put a state that dispersion binds, as it does a large adsorbed molecule, far too high. The methods' agreement is therefore also counted without it."}], "members": [{"member": "at the two atoms of the upper terrace's last dimer (bare Si and bare Si)", "r²SCAN+rVV10": -2.53, "CCSD(T) on a cluster": -2.54, "HSE06-D3(BJ)": -2.71, "rev-vdW-DF2": -2.38, "RPBE": -1.89, "ωB97M-V on a cluster": -2.68}, {"member": "at two neighbouring rebonded atoms at a step's foot (bare Si and bare Si)", "r²SCAN+rVV10": -2.73, "HSE06-D3(BJ)": -2.96, "rev-vdW-DF2": -2.74, "RPBE": -2.12}], "agreement": {"margin": 0.03, "all methods but CCSD(T) on a cluster and RPBE and ωB97M-V on a cluster": {"on_each_member's_sign": {"agree": 2, "disagree": 0}, "on_each_pair's_order": {"agree": 1, "disagree": 0}}, "all methods": {"on_each_member's_sign": {"agree": 2, "disagree": 0}, "on_each_pair's_order": {"agree": 1, "disagree": 0}}, "HSE06-D3(BJ) against r²SCAN+rVV10": {"on_each_member's_sign": {"agree": 2, "disagree": 0}, "on_each_pair's_order": {"agree": 1, "disagree": 0}, "mean_difference": -0.205, "mean_absolute_difference_as_percent_of_the_mean_size": 7.8, "mean_absolute_difference_in_changes_between_members_as_percent_of_their_mean_size": 25.0}, "rev-vdW-DF2 against r²SCAN+rVV10": {"on_each_member's_sign": {"agree": 2, "disagree": 0}, "on_each_pair's_order": {"agree": 1, "disagree": 0}, "mean_difference": 0.07, "mean_absolute_difference_as_percent_of_the_mean_size": 3.0, "mean_absolute_difference_in_changes_between_members_as_percent_of_their_mean_size": 80.0}, "RPBE against r²SCAN+rVV10": {"on_each_member's_sign": {"agree": 2, "disagree": 0}, "on_each_pair's_order": {"agree": 1, "disagree": 0}, "mean_difference": 0.625, "mean_absolute_difference_as_percent_of_the_mean_size": 23.8, "mean_absolute_difference_in_changes_between_members_as_percent_of_their_mean_size": 15.0}}}]}